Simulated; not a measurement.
{"formula": "UPd2Ge2", "space_group": "I4/mmm", "property": "surface energy and work function", "of": {"face": "(0 0 1)", "termination": "half a plane of U, with Ge at 1.22 Å beneath it as cut"}, "method": {"name": "r²SCAN on a slab", "program": "dft", "known_error": "In our r²SCAN tests on four faces of Fe and Ni, work functions were 0.25 to 1.0 eV too low, and Fe's mean surface energy matched measurement; other magnets' are untested."}, "notes": ["The slab was started in the crystal's magnetic order, and no other was tried at the face.", "Its f electrons can settle in other orbitals than the crystal's, which isn't checked directly. In our tests that moved a metal's surface energy by about 0.1 J/m², and made an oxide's far too high.", "The surface stress is rough: in our test on one face of a metal, it went from 0.8 to 1.9 N/m with the mesh and the thickness.", "The moments are sizes, for each element's outermost atoms, however deep those lie. Each is within a sphere whose radius is about 0.4 of its atom's shortest bond, so a change in that bond at the face changes the value by that alone.", "The cut leaves half of one plane on each side, and a face that ends in a whole plane can have very different values.", "The cut breaks 22.6 U–Ge (3.21 to 3.22 Å), 22.6 U–Pd (3.33 to 3.38 Å) and 5.6 Ge–Ge (2.44 Å) bonds per nm², for the two new faces together.", "The slab is bare and stoichiometric. A learned potential (PET-OMat) chose its cut and starting positions, from which r²SCAN relaxed it. A reconstruction may have been missed, and no other thickness was tried.", "The values leave out spin–orbit coupling.", "The remaining notes are on the crystal's structure and ground state.", "A partly filled 5f shell has several states in r²SCAN, and a calculation can end in one that is up to 0.1 eV per atom above the lowest, with another gap and another ranking of the magnetic orders. In our tests, r²SCAN's volumes for metals with moments on uranium ran from 4% too small to 7% too large.", "DFT can miss strong correlation in the 5f bands of uranium, so the real states at the Fermi level may be quite different.", "r²SCAN can give a metal moments that are too large, or that the real one lacks, and can choose the wrong order."], "caution": "Some of these results are doubtful; see the notes after them.", "structure": {"cell": {"a": 4.209, "c": 10.454}, "sites": [["U", "2a", 0, 0, 0], ["Pd", "4d", 0, 0.5, 0.25], ["Ge", "4e", 0, 0, 0.3831]], "relaxed_in": "r²SCAN", "starting_structure": "a calculated one from the Materials Project", "slab": {"atoms": 40, "thickness_A": 10.5, "surface_cell": {"a": 4.17, "b": 16.97, "gamma": 90.0}}}, "values": {"surface_energy_J_per_m2": 1.4, "work_function_eV": 3.1, "tensile_surface_stress_averaged_over_directions_N_per_m": 0.4, "outer_atoms_move_out_from_slab_middle_A": {"U": -0.43}, "moment_within_spheres_of_topmost_atoms_μB": {"U": 2.62}, "their_moment_within_spheres_in_the_crystal_μB": {"U": 2.56}}, "ground_state": {"method": "r²SCAN", "program": "dft", "energy_above_hull_meV_per_atom": 0, "magnetic_order": "antiferromagnetic"}, "notes_on_the_results": {"notes": ["The final run, on a finer mesh than the relaxation's, leaves forces of up to 0.11 eV/Å, so the moves are rough.", "Another cut of this face gives 1.38 J/m², as the mean of its two sides.", "The remaining notes are on the crystal's structure and ground state.", "The ground state's moments on uranium are the spins alone, without the orbital moments that spin–orbit coupling brings. The real moments on uranium, and their order, may be quite different, and in many such metals they vanish.", "In its magnetic order, a distortion strains the crystal by up to 0.8% and shifts atoms by up to 0.02 Å, which is averaged out in the structure that is given."]}, "run_times": {"this_property": ["The learned potential PET-OMat, first guess at the structure, which DFT may not use (10 atoms): 10 s on 4 vCPUs (AMD EPYC).", "The learned potential PET-OMat, screening and relaxations of candidate slabs, 3 runs (at most 96 atoms): from 45 s (1 face) to 3.9 min (12 faces) on 16 vCPUs (AMD EPYC), summing to 5.6 min.", "r²SCAN relaxation in a fixed cell, with its SCF unconverged, 2 runs (20 atoms, spin-polarised, cell with vacuum): 16 min (81 k-points) and 23 min (45 k-points, 5 steps) on 16 vCPUs (AMD EPYC).", "r²SCAN relaxation in a fixed cell, with its SCF unconverged (40 atoms, 36 k-points, spin-polarised, cell with vacuum): 65 s on one H100 GPU.", "r²SCAN relaxation in a fixed cell (20 atoms, 45 k-points, spin-polarised, cell with vacuum, 6 steps): 10 min on one H100 GPU.", "r²SCAN relaxation in a fixed cell, 3 runs (spin-polarised, cell with vacuum): from 8.7 min (20 atoms, 45 k-points, 3 steps) to 2.2 h (40 atoms, 27 k-points, 8 steps) on 16 vCPUs (AMD EPYC), summing to 4.1 h.", "r²SCAN relaxation in a fixed cell (40 atoms, 36 k-points, spin-polarised, cell with vacuum, 6 steps): 1.8 h on 32 vCPUs (AMD EPYC).", "r²SCAN single point, 5 runs (spin-polarised): from 62 s (10 atoms, 1,183 k-points) to 8.2 min (40 atoms, 65 k-points, cell with vacuum) on one H100 GPU, summing to 23 min.", "r²SCAN single point, 2 runs (spin-polarised, cell with vacuum): 19 min (20 atoms, 91 k-points) and 2.1 h (40 atoms, 52 k-points) on 32 vCPUs.", "r²SCAN single point, 3 runs (spin-polarised): from 2.3 min (10 atoms, 1,183 k-points) to 11 min (20 atoms, 676 k-points) on 16 vCPUs (AMD EPYC), summing to 18 min.", "r²SCAN single point, with its SCF unconverged, 2 runs (40 atoms, spin-polarised, cell with vacuum): 19 min (65 k-points) and 3.1 h (52 k-points) on 16 vCPUs (AMD EPYC).", "Together these used 268 vCPU-hours and 35 min of an H100.", "These runs were for 5 cuts of its faces together."]}}